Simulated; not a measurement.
{"property": "adsorption energy", "adsorbate": "AlH3(NMe3)", "adsorbate_name": "trihydrido(trimethylamine)aluminium", "adsorbate_formula": "C3H12AlN", "surface": "bare NiAl(110)", "series": ["Adsorption of compounds of Al on bare NiAl(110), changing the ligands", "Adsorption of AlH3(NMe3) on bare silicides and aluminides, changing the compound"], "definition": "The energy of the slab with one adsorbate, less those of the relaxed clean slab and the free adsorbate, so that a negative one means binding. It has no zero-point, thermal or spin–orbit term.", "method": "Plane-wave PAW DFT, with a dipole correction and Gaussian smearing of 0.2 eV, extrapolated to none. r²SCAN+rVV10 relaxed the slabs at a cutoff of 570 eV with a shifted 2×2 mesh, and their energies are single points with a Γ-centred 3×3 mesh. rev-vdW-DF2 and vdW-DF2 each relaxed the lowest structure and its references again, with no search of its own (so a looser form may be lower in it) and with the slab scaled to its own lattice, at 510 eV (570 for vdW-DF2). The free adsorbate is in a box, at Γ with 0.01 eV of smearing, relaxed from a conformer that the learned potential OrbMol chose. The DFT code's cutoffs are the middle of a smooth edge, and its single points have its search for lower electronic states. The slab's runs have no spin.", "slab": "The slab was cut from the bulk crystal, with 4 atomic layers. The lowest 2 are held at the bulk's places. Its cell has 32 Ni and 32 Al, and one adsorbate on one side, which is 1.08 per nm².", "search": "The learned potential PET-MAD with D3 and another learned potential proposed poses from 240 starts and 48 further moves. DFT took a few steps in 10 trials, and went on to relax 3. The search was for the whole molecule, and didn't look for its reactions, whose products may lie much lower. Starts were put in contact, so a barrier may lie between the gas and a structure here.", "known_errors": "Against 16 measured energies of NH₃ and small organic molecules on Cu, Ag, Au and Pt, r²SCAN+rVV10 failed our check. It missed them by 0.22 eV on average (31% of their mean), always binding too strongly, and changes between like cases by 0.22 eV (42%). The other methods' errors in the energies were 11% in rev-vdW-DF2, 34% in vdW-DF2 and 55% in RPBE (4 cases). None of those adsorbates had Al. Against the RPA on its own structures, on Cu, Ru, Mo and TiN, r²SCAN+rVV10 bound molecules more strongly by 0.42 eV on average (44%, in 38 cases), and atoms and radicals by 0.45 eV (12%, in 17). rev-vdW-DF2 did so by 21% and 13%. In 70 random cases, two searches that were at least as thorough as this one differed by over 0.05 eV in five (by up to 1.2 eV, or about 50%), and in a sixth only one of them found a minimum with the molecule whole. So a lower structure is missed in a few per cent or more. In 25 cases, 1.3 to 2 times the area moved the energy by 0.02 eV on average (1%), and 0.19 at most. On ten metallic faces two more held layers moved CO's and O's energies by 0.06 eV on average (2%), and by 0.13 at most.", "adsorption_energy_eV": {"r²SCAN+rVV10": -2.31, "rev-vdW-DF2": -1.94, "vdW-DF2": -0.84}, "agreement": "The 3 functionals agree on the sign. They span 1.47 eV, or 64% of r²SCAN+rVV10's value.", "log10_of_the_desorption_rate_per_s": {"about": "Only an estimate, which takes the binding energy for the barrier. Its prefactor of 1e16 per second is assumed, and could be off by two or three powers of ten. Each 0.1 eV of error in the energy is about another, and r²SCAN+rVV10 mostly binds too strongly, so the true rate is probably higher, and may lie outside the range. A reaction may come first.", "150 °C": {"r²SCAN+rVV10": -12, "range_over_the_functionals": [-12, 6]}, "300 °C": {"r²SCAN+rVV10": -4, "range_over_the_functionals": [-4, 9]}}, "in_r²SCAN+rVV10": {"geometry": {"about": "A bond here is a distance within 0.4 Å of the sum of two covalent radii, or 0.3 Å with H.", "binding": "Its Al is bonded to 2 Ni of the surface; 2 of its H are each bonded to 1 Ni of the surface.", "bonds_to_the_surface": {"adsorbate Al (which had bonds to 3 H and 1 N) to surface Ni": {"ang": [2.41, 2.41], "bond_index_ICOBI": [0.24, 0.24]}, "adsorbate H (which had bonds to 1 Al) to surface Ni": {"ang": [1.53, 1.54], "bond_index_ICOBI": [0.26, 0.26]}}, "height_of_its_lowest_Al_over_the_outermost_Al_and_Ni_ang": 2.08, "its_most_changed_bonds_free_and_adsorbed_ang": {"Al–H": [[1.602, 1.849], [1.601, 1.847], [1.603, 1.6]], "Al–N": [[2.04, 2.068]]}, "largest_move_in_the_slab_but_for_H_ang": {"Ni": 0.26}, "shortest_distance_to_its_periodic_images_ang": 6.11}, "parts_of_the_energy_eV": {"straining_the_slab": 0.48, "straining_the_adsorbate": 0.96, "between_its_periodic_images_without_the_slab": 0.0, "joining_the_two_in_those_shapes": -3.75}, "rVV10's_term_within_the_whole_eV": -0.43, "bader_charges_e": {"net_on_the_adsorbate's_atoms": 0.46, "at_its_closest_bonds_before_and_after": {"adsorbate Al (which had bonds to 3 H and 1 N)": [2.32, 2.24], "adsorbate H (which had bonds to 1 Al)": [-0.78, -0.49], "surface Ni": [-1.81, -1.57]}}, "dipole_of_the_free_adsorbate_debye": 5.29, "work_function_clean_and_covered_eV": [4.87, 3.02], "d_band_centre_of_the_clean_site_from_the_fermi_level_eV": {"Ni": -1.65}, "other_relaxed_structures": [{"binding": "Its Al is bonded to 2 Ni of the surface; 2 of its H are each bonded to 1 Ni of the surface.", "closest_bonds": ["adsorbate Al (which had bonds to 3 H and 1 N) to surface Ni, 2.42 Å", "adsorbate Al (which had bonds to 3 H and 1 N) to surface Ni, 2.42 Å"], "energy_from_the_same_zero_eV": -2.27}, {"binding": "Its Al is bonded to 1 Al and 2 Ni of the surface; 1 of its H is bonded to 1 Ni of the surface; 1 of its H is bonded to 1 Al of the surface.", "closest_bonds": ["adsorbate Al (which had bonds to 3 H and 1 N) to surface Ni, 2.41 Å", "adsorbate H (which had bonds to 1 Al) to surface Ni, 1.52 Å"], "energy_from_the_same_zero_eV": -1.9}], "structure": {"about": "In Å, from the slab's nearest atom, with z along the outward normal.", "cell_ang": [[11.43, 0.0, 0.0], [-5.715, 8.082, 0.0], [0.0, 0.0, 27.0]], "adsorbate": ["Al -1.44 -0.17 1.93", "H -3.19 0.21 1.49", "H -1.47 -1.44 2.90", "H 0.34 0.08 1.49", "C -0.16 0.87 4.27", "N -1.39 1.17 3.50", "C -2.58 0.86 4.34", "C -1.41 2.62 3.18", "H -0.13 -0.20 4.49", "H 0.71 1.13 3.67", "H -0.15 1.44 5.20", "H -2.57 -0.20 4.59", "H -2.55 1.46 5.25", "H -3.48 1.09 3.78", "H -1.37 3.20 4.11", "H -0.55 2.87 2.57", "H -2.31 2.87 2.63"], "nearest_atoms_of_the_slab": ["Ni 0.00 0.00 0.00", "Ni -2.87 0.03 0.00", "Al -4.33 2.02 -0.09", "Al 1.46 2.02 -0.10", "Al -1.44 -2.12 -0.14", "Al 1.44 -2.07 -0.08", "Al -4.30 -2.06 -0.09", "Al -1.43 2.07 -0.18", "Ni 2.90 -0.03 -0.26", "Ni 0.02 4.02 -0.27", "Ni -5.76 -0.04 -0.26", "Ni -2.88 4.02 -0.27", "Al 1.41 -0.04 -2.12", "Al -4.27 -0.04 -2.12"]}}, "as_the_other_functionals_relaxed_it": {"rev-vdW-DF2": {"lattice_longer_by_percent": 0.8, "bond_from_its_Al_to_Ni_ang": 2.43}, "vdW-DF2": {"lattice_longer_by_percent": 2.8, "binding": "2 of its H are each bonded to 1 Ni of the surface; its Al is bonded to 2 Ni of the surface.", "bond_from_its_H_to_Ni_ang": 1.61}}, "orbital_levels_from_the_vacuum_eV": {"about": "An empty level within 1.2 eV of the vacuum is left out.", "r²SCAN+rVV10": {"free_adsorbate": {"highest_filled": -6.37}}}, "runs_below": "They are those on the slab with its adsorbate, and any that ran out of memory. The references' had like inputs, and are left out with their warnings. The first steps were stopped after six on purpose, which the DFT code can call a failure.", "run_times": ["relaxations with a learned potential, and not DFT (81 atoms): 43 s on one shared H100.", "search for poses with the learned potential PET-MAD-S 1.6.0 and D3 (81 atoms): 975 s on 16 vCPUs (AMD EPYC).", "r²SCAN+rVV10 first steps from several poses in the DFT code, 3 runs (81 atoms): 261 to 646 s each on 8 vCPUs (AMD EPYC).", "r²SCAN+rVV10 relaxation, 3 runs (81 atoms): 80 to 426 s each on 8 vCPUs (AMD EPYC).", "r²SCAN+rVV10 single point, 3 runs (81 atoms): 274 to 476 s each on 8 vCPUs (AMD EPYC).", "rev-vdW-DF2 relaxation (81 atoms): 145 s on 8 vCPUs (AMD EPYC).", "rev-vdW-DF2 single point (81 atoms): 76 s on 8 vCPUs (AMD EPYC).", "vdW-DF2 relaxation (81 atoms): 497 s on 8 vCPUs (AMD EPYC).", "vdW-DF2 single point (81 atoms): 98 s on 8 vCPUs (AMD EPYC)."]}